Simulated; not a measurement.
{"formula": "CaZnOS", "space_group": "P6_3mc", "property": "the gap and the moments in a hybrid functional", "method": {"name": "a hybrid functional, starting from the crystal as relaxed in r²SCAN", "program": "dft", "settings": {"hybrid": "B3LYP"}, "run_in": "B3LYP", "as_run": ["The DFT code calculated the crystal as relaxed in r²SCAN, with no atom moved, in B3LYP, which has 20% exact exchange at every range, with parameters fitted to molecules."], "in_general": "Bands and any moments are made self-consistent in the hybrid from the ground state's magnetic order, with atoms held and without spin–orbit coupling. The less a crystal screens, the more exact exchange it needs. In our tests against 125 nonmagnetic solids' measured gaps, HSE06 was mostly nearer where PBE0 gave under 5 eV, which averaged 0.5 too wide. PBE0 was nearer above. Beyond 6.5 eV both fell short. The DFT code gives the levels and the moments, and our own scripts find the band edges among them."}, "notes": ["The DFT code calculated the crystal as relaxed in r²SCAN, with no atom moved, in B3LYP, which has 20% exact exchange at every range, with parameters fitted to molecules."], "structure": {"cell": {"a": 3.75, "c": 11.333}, "sites": [["Ca", "2b", "1/3", "2/3", 0], ["Zn", "2a", 0, 0, 0.229], ["O", "2a", 0, 0, 0.0616], ["S", "2b", "1/3", "2/3", 0.3107]], "relaxed_in": "r²SCAN", "starting_structure": "a calculated one from the Materials Project"}, "values": {"band_gap_by_B3LYP_in_eV": 4.41}, "notes_on_the_results": {"notes": ["Band gap (B3LYP): 4.41 eV, direct, at Γ. r²SCAN's own gap is 3.39 eV, and direct."]}, "run_times": {"this_calculation": ["B3LYP single point (8 atoms, 50 k-points): 6 s on 16 vCPUs (AMD EPYC)."]}}